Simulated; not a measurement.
{"property": "capture of carriers at a defect's level", "host": "zinc-blende InP", "formula": "InP", "space_group": "F-43m", "defect": "P on a site of In", "symbol": "P_In", "level": "(+1/0)", "series": ["Capture at the levels of P_In in zinc-blende InP", "Capture at the (+1/0) level of P_In in zinc-blende InP, alone and with a neighbouring defect", "Capture at the (+1/0) level of defects on a site of In in zinc-blende InP", "Capture at the (+1/0) level of P on a cation's site, in several hosts"], "method": "Every value is calculated by DFT, and not measured, in our plane-wave PAW DFT code. Each is under its method's name: the screened hybrid HSE06; DD-r²SCAN, which is r²SCAN with a share of 1/ε∞ = 0.103 of unscreened exact exchange; the middle-range hybrid HISS; or plain r²SCAN, whose gap is too narrow. The cell has 216 sites, on r²SCAN's lattice, with one mean-value k-point and smooth cutoffs centred on 300 eV (HSE06 and HISS) and 360 eV (DD-r²SCAN and r²SCAN). Each charge's start came from a search of many sites, shapes and spins in r²SCAN and HSE06, on an earlier build. HSE06 relaxed those starts. To find two states that a downhill path joins, one charge's structure is then given the other charge and relaxed. Each method relaxed both states at those spins, and followed each along the line through the minima, with closed shells kept unpolarised. Lower electronic states were searched for at both minima's structures, and not at the other points. The points take a looser SCF tolerance than the default, which moved a test's energy by under 0.2 meV. Where the carrier leaves its orbital on the defect, the difference of the two curves is extended as a straight line. Levels have Kumagai and Oba's correction (Phys. Rev. B 89, 195205), and count from that method's own band edges. The ions beyond the cell are added, as a second vibration that a point charge displaces, to the relaxation energies, Huang–Rhys factors, light, barriers and cross-sections. Cross-sections follow Alkauskas, Yan and Van de Walle (Phys. Rev. B 90, 075202), on each method's anharmonic curves. All take HSE06's electron–phonon coupling with the bands within 26 meV of the edge, uncorrected for the cell's charge, and a point charge's Sommerfeld factor at HSE06's harmonic mean mass. That analysis is by our own code. There is no spin–orbit coupling, dispersion term, vibrational entropy or narrowing of the gap by vibrations.", "lab_check": {"result": "This kind missed most of the marks that were set before it was compared with measurements. Only its levels passed. The figures are HSE06's, mostly for Si, Ge and GaN, and no gate oxide or silicon nitride was checked.", "levels": "Passed in HSE06 and DD-r²SCAN, and missed in the other two. 55 of 57 were found, and missed by 0.13 eV on average (10% of the gap), and by up to 0.67. DD-r²SCAN's missed by 0.13, HISS's by 0.18 and r²SCAN's by 0.28. Differences within a host missed by 0.14 eV, which is 90% of their mean size, though those over 0.2 eV had the right sign in 93% of pairs. The only three in oxides (Ga₂O₃ and ZnO) were all about 0.4 eV too shallow (34 to 71% of their depth). HSE06's gaps of GaN and AlN are 8% too narrow, and the other hybrids' 5 to 16% too wide. Oxides' gaps may be further off.", "relaxation_energies": "Missed. 20 were too large by 0.17 eV on average (53% of the measured mean), as an offset and not a factor, and the other hybrids' were larger still. In GaN about 0.07 eV of that comes from how the measured ones are defined. Changes within a host were good to 28%, and those over 0.1 eV had the right sign in 96% of pairs. Ten phonon energies were 37% too low, largely as they leave out the ions beyond the cell.", "light": "Missed. All 16 energies were too low, by 0.45 eV on average (17%; DD-r²SCAN's missed by 12% and HISS's by 11%) and by up to 1.3 in ZnO, though changes over 0.2 eV within a host all had the right sign. Ten widths in GaN were within 11% on average, but their order was unreliable.", "cross_sections": "Missed badly. 30 of 44 got a value. The 16 that release under three times their relaxation energy were off by a median factor of 10, and by up to 10⁵. The other 14 were off by a median factor of about 6,000, and by up to 10¹⁰ or more, nearly all too low, as were all 7 at attractive centres.", "barriers": "Missed. The cross-sections' own had a value for only 11, which missed by 0.02 eV on average, or as much as their size. Of the 16 classical barriers on the curves, 8 were under 0.1 eV, and the rest were 0.12 to 2.3 eV. So a high barrier or a small cross-section here doesn't show that the real capture is slow."}, "known_error": "A random sample, of 69 levels of 25 defects, was repeated in HSE06 in a cell about twice as large, at one k-point. In gaps over 2 eV the levels moved by 0.3% of the gap on average, the relaxation energies by 1.5% of their mean and the barriers by 5% of theirs. In narrower gaps those were 1.3%, 7% and 27%, the last mostly in a few cases. Cross-sections typically moved under twofold, but at worst by over 10⁵ (in Ge). By the later, fuller set of those repeats, about one in nine distances between the minima, and one in seven Huang–Rhys factors, moved by 10% or more. Searching 26 crossings in all coordinates changed their barriers by about 20% of their mean, and lowered 5 by over 0.1 eV. In a small cell, VASP's HSE06 repeated 172 sums of the two relaxation energies to 0.3% of their mean in the wider gaps, and to 0.5% in the narrower. In one more it ended in another electronic state, and was 55% higher. A barrier that rests on an extended curve is rough. Searching 61 defects again, with three times the random moves, found a lower state at 7 of their 183 stable charges (4%).", "definitions": "Q is the mass-weighted distance along the straight line from the higher charge's minimum (x = 0) to the lower's (x = 1). A charge's relaxation energy is its energy at the other's structure above its own minimum. Its phonon energy is from the cell's curvature along Q about that minimum, and its Huang–Rhys factor counts the phonons in its relaxation. A barrier on the curves is the least classical energy at which the two states meet, with the carrier at its band's edge. Tunnelling or a crossing off the line can make a real activation energy far lower, and a repulsive centre's field adds to it. Marcus's is (released − λ)²/4λ, for the mean relaxation energy λ, where the two are within twofold. A capture is inverted if it releases more than the final charge's relaxation energy. Light's energies are vertical ones, between the level and that band's edge. They're given where they lie in the gap and both charges keep the carrier on the defect, and don't show that it glows. A width is at half height, for a Gaussian. It takes one vibration along the line for all those in the cell, and so is narrower than they would give wherever soft and stiff ones both take part. A cross-section is for direct capture by many phonons alone, into one final structure, and is the coefficient over √(3kT/m), with the density-of-states mass. It leaves out capture through excited or hydrogen-like states, other vibrations, Auger capture and light, so a real one can be far larger. The carrier is taken to be in its band, though many oxides trap holes by themselves. A host's atom between the sites, with an empty site beside it, has sometimes just swung aside by about 1 Å, with its bonds whole. A small v is a vacancy.", "notes_with_values_in_HSE06_unless_they_name_another_method": ["Some of these results are doubtful; see the notes after them."], "band_gap_eV": {"HSE06": 1.35, "DD-r²SCAN": 1.48, "HISS": 1.73, "r²SCAN": 1.03}, "level_above_valence_band_eV": {"HSE06": 1.12, "DD-r²SCAN": 1.16, "HISS": 1.32, "r²SCAN": 0.88}, "distance_between_the_minima_u½Å": {"HSE06": 3.2, "DD-r²SCAN": 2.84, "HISS": 3.15, "r²SCAN": 2.32}, "longest_move_of_an_atom_Å": {"HSE06": 0.16, "DD-r²SCAN": 0.15, "HISS": 0.13, "r²SCAN": 0.14}, "part_of_each_relaxation_energy_from_ions_beyond_the_cell_eV": 0.03, "states": [{"charge": 1, "net_spin_μB": 1, "structure_in_HSE06": "One P lies on a 4-fold site of In, with 4 P at 2.27 to 2.64 Å.", "relaxation_energy_eV": {"HSE06": 0.22, "DD-r²SCAN": 0.21, "HISS": 0.25, "r²SCAN": 0.19}, "phonon_energy_meV": {"HSE06": 12, "DD-r²SCAN": 14, "HISS": 13, "r²SCAN": 16}, "Huang_Rhys_factor": {"HSE06": 17.0, "DD-r²SCAN": 14.0, "HISS": 17.0, "r²SCAN": 11.0}}, {"charge": 0, "net_spin_μB": 0, "structure_in_HSE06": "One P lies on a 4-fold site of In, with 4 P at 2.29 to 2.87 Å.", "relaxation_energy_eV": {"HSE06": 0.22, "DD-r²SCAN": 0.21, "HISS": 0.25, "r²SCAN": 0.18}, "phonon_energy_meV": {"HSE06": 13, "DD-r²SCAN": 14, "HISS": 14, "r²SCAN": 16}, "Huang_Rhys_factor": {"HSE06": 15.0, "DD-r²SCAN": 13.0, "HISS": 16.0, "r²SCAN": 10.0}}], "electron_capture": {"reaction": "P_In(+1) + e⁻ → P_In(0)", "centre": "attractive", "energy_released_eV": {"HSE06": 0.23, "DD-r²SCAN": 0.32, "HISS": 0.41, "r²SCAN": 0.15}, "barrier_rests_on_an_extended_curve_in": "HISS", "barrier_on_the_curves_eV": {"HSE06": 0.0, "DD-r²SCAN": 0.02, "HISS": 0.03, "r²SCAN": 0.0}, "Marcus's_barrier_eV": {"HSE06": 0.0, "DD-r²SCAN": 0.01, "HISS": 0.03, "r²SCAN": 0.0}, "emitted_light_eV": {"DD-r²SCAN": 0.11, "HISS": 0.16}, "absorbed_light_that_frees_the_carrier_eV": {"HSE06": 0.46, "DD-r²SCAN": 0.53, "HISS": 0.66, "r²SCAN": 0.34}, "direct_multiphonon_cross_section_at_300_K_cm²": {"HSE06": 4.4e-13, "DD-r²SCAN": 3e-13, "HISS": 2.3e-13, "r²SCAN": 1.9e-13}, "its_range_among_the_hybrids_in_decades": 0.3, "in_HSE06": {"coupling_eV_per_u½Å": 0.046, "coupling_taken_at": "P_In(0)", "Sommerfeld_factor_at_300_K": 3.8, "coefficient_at_300_K_cm³_per_s": 1.8e-05, "cross_section_cm²": {"150 K": 1.1e-12, "450 K": 2.5e-13}, "its_activation_energy_near_300_K_eV": -0.04}}, "hole_capture": {"reaction": "P_In(0) + h⁺ → P_In(+1)", "centre": "neutral", "energy_released_eV": {"HSE06": 1.12, "DD-r²SCAN": 1.16, "HISS": 1.32, "r²SCAN": 0.88}, "barrier_on_the_curves_eV": {"HSE06": 1.3, "DD-r²SCAN": 1.54, "HISS": 1.67, "r²SCAN": 0.81}, "Marcus's_barrier_eV": {"HSE06": 0.9, "DD-r²SCAN": 1.09, "HISS": 1.16, "r²SCAN": 0.65}, "emitted_light_eV": {"HSE06": 0.89, "DD-r²SCAN": 0.95, "HISS": 1.07, "r²SCAN": 0.69}, "its_width_at_0_K_eV": {"HSE06": 0.14, "DD-r²SCAN": 0.14, "HISS": 0.15, "r²SCAN": 0.14}, "absorbed_light_that_frees_the_carrier_eV": {"HSE06": 1.34, "DD-r²SCAN": 1.37, "HISS": 1.57}, "doubts_on_the_cross_section": "In HSE06 the capture releases over three times its relaxation energy, where one vibration gives far too little, and other routes usually take over.", "direct_multiphonon_cross_section_at_300_K_cm²": {"HSE06": "under 1e-24", "DD-r²SCAN": "under 1e-24", "HISS": "under 1e-24", "r²SCAN": "under 1e-24"}, "in_HSE06": {"coupling_eV_per_u½Å": 0.001, "coupling_taken_at": "P_In(+1)", "Sommerfeld_factor_at_300_K": 1.0}}, "agreement_between_methods": {"the_level_lies": {"in the gap's upper half": "HSE06, DD-r²SCAN, HISS and r²SCAN"}, "the_lower_barrier_on_the_curves_is": {"the electron's": "HSE06, DD-r²SCAN, HISS and r²SCAN"}, "the_electron's_capture_is": {"inverted": "HSE06, DD-r²SCAN and HISS", "not inverted": "r²SCAN"}, "the_hole's_capture_is": {"inverted": "HSE06, DD-r²SCAN, HISS and r²SCAN"}, "range_of_λ_among_the_hybrids_as_percent_of_its_mean": 17}, "atoms_in_HSE06": {"orbital_that_takes_the_carrier": "By Löwdin's projections at x = 0.5 and one k-point, which can make like atoms differ, it has 33% on P5 (mostly p), 18% on P1 (mostly s), 5% on P4 (mostly p) and 5% on P3 (mostly p), and 6% on the half of the atoms that is furthest from the defect.", "bonds_and_near_distances_that_change_most_Å_from_+1_to_0": ["P1–P5 2.64 → 2.87", "In5–P5 2.557 → 2.484", "In6–P5 2.557 → 2.484", "In4–P5 2.561 → 2.491", "In3–P4 2.613 → 2.563", "In2–P3 2.613 → 2.564", "In1–P2 2.617 → 2.573"], "columns": "atom | place at x = 0, in Å from the defect's middle | move to x = 1, in Å | moments at x = 0 and 1, in μB | Bader charges likewise", "nearest_atoms": ["P1 | 0.00 0.00 0.00 | -0.04 -0.06 -0.04 | 0.17 0.00 | 0.10 0.16", "P2 | -1.31 1.31 -1.31 | -0.05 -0.04 -0.05 | 0.05 0.00 | -0.68 -0.72", "P3 | -1.32 -1.31 1.31 | -0.06 -0.06 -0.04 | 0.06 0.00 | -0.68 -0.73", "P4 | 1.31 -1.31 -1.32 | -0.04 -0.06 -0.06 | 0.06 0.00 | -0.68 -0.73", "P5 | 1.52 1.54 1.52 | 0.09 0.11 0.09 | 0.33 0.00 | -0.76 -0.90", "In1 | -2.91 -0.01 -2.91 | -0.03 -0.01 -0.03 | 0.01 0.00 | 0.98 0.98", "In2 | -2.91 -2.90 -0.02 | -0.04 -0.04 -0.01 | 0.02 0.00 | 0.98 0.97", "In3 | -0.02 -2.90 -2.91 | -0.01 -0.04 -0.04 | 0.02 0.00 | 0.98 0.98", "In4 | 3.01 0.09 3.01 | 0.02 0.09 0.02 | 0.03 0.00 | 0.98 0.97", "In5 | 0.08 3.03 3.02 | 0.08 0.03 0.03 | 0.03 0.00 | 0.98 0.97", "In6 | 3.02 3.03 0.08 | 0.03 0.03 0.08 | 0.03 0.00 | 0.98 0.97"]}, "curves_in_HSE06": {"columns": "x | Q in u½Å | the cell's energy in eV above its own minimum, of P_In(+1) | of P_In(0). Brackets mark a point that the curve leaves out, as one charge's electrons are changing their state there or before it, and a dash one that wasn't obtained.", "points": ["-3.37 | -10.77 | 2.660 | –", "-3.02 | -9.65 | 1.813 | –", "-1.99 | -6.34 | 0.564 | (1.159)", "-0.86 | -2.75 | 0.121 | 0.563", "0.00 | 0.00 | 0.000 | 0.192", "0.25 | 0.80 | 0.012 | 0.112", "0.50 | 1.60 | 0.048 | 0.051", "0.75 | 2.40 | 0.109 | 0.013", "1.00 | 3.20 | 0.195 | 0.000", "1.82 | 5.81 | 0.660 | 0.152", "2.62 | 8.37 | 1.388 | 0.610", "3.43 | 10.95 | 2.403 | 1.406", "4.27 | 13.65 | (3.753) | 2.607"]}, "host_crystal": {"primitive_cell_Å": ["2.9534 -2.9534 0.0000", "-2.9534 0.0000 -2.9533", "2.9534 2.9534 0.0000"], "supercell_matrix": [[-3, -6, -3], [-3, 0, 3], [-3, 0, -3]], "nearest_image_Å": 17.7, "means_over_directions_in_r²SCAN": {"optical_permittivity": 9.74, "static_permittivity": 12.7, "mean_longitudinal_optical_phonon_meV": 42}, "masses_of_one_band_and_valley_in_HSE06": {"electron": {"density_of_states": 0.081, "harmonic_mean": 0.081}, "hole": {"density_of_states": 0.68, "harmonic_mean": 0.17}}}, "notes_on_the_results": {"notes_with_values_in_HSE06_unless_they_name_another_method": ["This P_In(0) lies 0.03 eV above the lowest that was found at that charge, though at one k-point that may only reflect how it's turned. The level between the two charges' lowest states is at 1.09 eV from the valence band's edge.", "When the lowest P_In(0) was given a hole, a carrier stayed spread over the cell as it relaxed.", "In this host bonds that should be equal can come out slightly unequal. "]}, "run_times": ["HSE06 relaxation and search for lower electronic states in our DFT code, 4 runs (216 atoms): 27 to 38 s each on one H100.", "HSE06 in our DFT code: both charges' relaxations, the points of both curves, and the searches for lower electronic states (216 atoms): 267 s on one H100.", "HSE06 relaxation of the perfect supercell, and band edges in the primitive cell, in our DFT code (216 atoms): 16 s on one H200.", "HSE06 electron–phonon couplings with the band edges in our DFT code (216 atoms): 205 s on one H100.", "DD-r²SCAN in our DFT code: both charges' relaxations, the points of both curves, and the searches for lower electronic states (216 atoms): 368 s on one H100.", "DD-r²SCAN relaxation of the perfect supercell, and band edges in the primitive cell, in our DFT code (216 atoms): 21 s on one H200.", "HISS in our DFT code: both charges' relaxations, the points of both curves, and the searches for lower electronic states (216 atoms): 294 s on one H100.", "HISS relaxation of the perfect supercell, and band edges in the primitive cell, in our DFT code (216 atoms): 27 s on one H200.", "r²SCAN in our DFT code: both charges' relaxations, the points of both curves, and the searches for lower electronic states (216 atoms): 1,609 s on 32 vCPUs (AMD EPYC).", "r²SCAN relaxation of the perfect supercell, and band edges in the primitive cell, in our DFT code (216 atoms): 27 s on 32 vCPUs (AMD EPYC)."]}